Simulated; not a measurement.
{"formula": "MgZrN2", "space_group": "I4_1/amd", "property": "point defect", "of": {"defect": "interstitial H"}, "method": {"name": "r²SCAN supercell at one k-point, searched from several starting structures in PBEsol, corrected for its size, and set against HSE06's band edges", "program": "VASP 6.6.1, with our DFT code for the band edges and the permittivity, and pydefect 0.10.1 for the correction", "known_error": "Hydrogen's levels were 0.07 eV from measured ones on average in eight semiconductors; formation energies were 0.5 eV off for Schottky and Frenkel pairs, nearly all in halides, and a like calculation of neutral oxygen vacancies was 0.8 eV off."}, "notes": ["Charges from +1 to −1 were calculated, in a supercell of 80 atoms whose images lie 10.0 Å apart. There, at one mean-value k-point, away from Γ, VASP relaxed nine defect structures with PBEsol, and then, with r²SCAN, the best at each charge that the defect held. A relaxation stops, often at its first step in the second functional, once it is predicted to gain under 4 meV more in the first or 8 meV in the second, and that gain is counted. One that runs out of steps may have up to 50 meV left. The size correction (after Kumagai and Oba) uses a static permittivity of 42 to 56 by axis.", "Only its likeliest places were calculated, so a lower one may have been missed. Only the nearest neighbours are listed, so longer bonds may be left out."], "caution": "Some of these results are doubtful; see the notes after them.", "structure": {"origin_choice": 2, "cell": {"a": 4.457, "c": 9.209}, "sites": [["Mg", "4a", 0, 0.75, 0.125], ["Zr", "4b", 0, 0.25, 0.375], ["N", "8e", 0, 0.25, 0.1347]], "relaxed_in": "r²SCAN", "starting_structure": "a calculated one from the Materials Project"}, "values": {"host_band_gap_eV": 1.6, "stable_charges": [1, 0], "transition_levels": [{"charges": "+1/0", "above_valence_band_eV": 1.59, "below_conduction_band_eV": 0.0, "kind": "shallow donor"}], "formation_energy_with_fermi_level_at_valence_band_top_eV": {"+1": -0.12, "0": 1.48}, "formation_energy_with_fermi_level_in_mid_gap_eV": 0.68, "growth_for_these_energies": {"favours_the_defect": "most", "chemical_potentials_from_elements_at_0_K_eV": {"H": -0.71}, "in_equilibrium_with": ["H₂ gas at 1000 K and 1 bar"]}}, "ground_state": {"method": "r²SCAN", "program": "our DFT code", "energy_above_hull_meV_per_atom": 0, "magnetic_order": "none"}, "notes_on_the_results": {"notes": ["Aligned by the mean electrostatic potential, HSE06's valence-band top lies 0.53 eV below r²SCAN's, and its conduction-band bottom 0.07 eV above r²SCAN's, whose gap is 1.00 eV with the supercell's settings. Unless it is said below, a deep level stays put while those edges move, so its depth changes by that edge's shift.", "The level (+1/0) is shallow: no deeper state of its electron was found by a search that began in PBEsol, and a hydrogen-like model with a calculated band mass of 0.29 free-electron masses binds it by under 0.01 eV.", "At a charge of +1, it has 1 N at 1.02 Å.", "With the Fermi level at the valence-band top, the formation energy is 4.55 eV at a charge of −1. By these runs that charge is never stable, and in a larger cell the defect may not keep it.", "H₂ is taken as no richer than at 1000 K and 1 bar, and all else is at 0 K. With the Fermi level less than 0.12 eV above the valence-band top its energy is below zero, so it would form until it had pushed the Fermi level back.", "The remaining notes are on the crystal's structure and ground state.", "At its size, the gap in r²SCAN is typically 20 to 40% too narrow, by our tests, and can be under half the real one."]}, "run_times": {"this_property": ["Our DFT code, r²SCAN single point (8 atoms, 5×5×5 k-mesh): 2 s on 4 vCPUs (AMD EPYC 9R45).", "Our DFT code, HSE06 single point (8 atoms, 147 k-points): 9.7 min on 16 vCPUs (Intel Xeon).", "Our DFT code, r²SCAN single point with band energies (8 atoms, 245 k-points, bands at 4 k-points): 4 s on 4 vCPUs (Intel Xeon 6975P-C).", "Our DFT code, r²SCAN DFPT Γ-point phonons, permittivity and Born charges with their ground state (8 atoms, 245 k-points, 980-point k-mesh for the density and further k-points of its own for the field's response): 32 s on 16 vCPUs (Intel Xeon).", "pydefect, finite-size charge corrections, 9 runs: 2 to 3 s each on 4 vCPUs, summing to 23 s.", "Its runs, timed or not, include those on the perfect crystal, and any on an element, but not those behind its hull of competing phases."]}}